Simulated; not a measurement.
{"formula": "CdInSbTe", "space_group": "R3m", "property": "self-trapping of a carrier as a small polaron", "of": {"carrier": "electron"}, "method": {"name": "r²SCAN+rVV10 supercell at one k-point, searched from several distortions in PBEsol, with the carrier's self-interaction avoided by taking its energy from an orbital of the distorted, neutral cell and its forces from a run with a twentieth of it", "program": "VASP 6.6.1, with our DFT code for the permittivities", "known_error": "In 34 cases in oxides and halides, of which only three were free holes, it agreed with measurement on whether a carrier traps itself."}, "notes": ["A starting distortion around a single atom was calculated for In, and for no other element.", "The values leave out spin–orbit coupling.", "The remaining notes are on the crystal's structure and ground state.", "The ground state's two gaps alone don't show whether spin–orbit coupling has inverted the bands.", "Without spin–orbit coupling, a narrow gap in r²SCAN+rVV10 of a compound of Sb, Te, Hg or Tl can be too wide as well as too narrow.", "With spin–orbit coupling a gap in r²SCAN+rVV10 is usually too narrow, unless the bands are inverted, so it needn't be nearer the real one than the gap without."], "values": {"trapping_energy_eV": 0.0}, "structure": {"cell": {"a": 4.605, "c": 22.666}, "sites": [["Cd", "3a", 0, 0, 0], ["In", "3a", 0, 0, 0.4961], ["Sb", "3a", 0, 0, 0.123], ["Te", "3a", 0, 0, 0.6217]], "relaxed_in": "r²SCAN+rVV10", "starting_structure": "a calculated one, made by putting other elements into a structure from the Materials Project or the Crystallography Open Database and relaxing it with the learned potential PET-OMat"}, "ground_state": {"method": "r²SCAN+rVV10", "program": "our DFT code", "energy_above_hull_meV_per_atom": 17, "magnetic_order": "none"}, "notes_on_the_results": {"notes": ["The supercell has 48 atoms, and its images lie 12.2 Å apart. In that cell, at one mean-value k-point, away from Γ, VASP relaxed one starting distortion with PBEsol, in which it never bound the electron, and then that one with r²SCAN+rVV10. In r²SCAN+rVV10, at that k-point, the undistorted cell's lowest empty orbital is 33% on Sb, 28% on In, 22% on Te and 18% on Cd, counting only what lies within spheres about the atoms, which would miss much of it if it is s-like.", "No self-trapped electron was found. From the likeliest starting structure it spread too far to count as localised in both functionals, even when the forces that it exerts on the atoms were artificially increased. So the trapping energy is given as 0. A large polaron, wider than the cell, isn't ruled out."]}, "run_times": {"this_property": ["Our DFT code, r²SCAN single point, 2 runs (4 atoms): 4 s (64 k-points) and 8 s (256 k-points) on 4 vCPUs (Intel Xeon 6975P-C).", "Our DFT code, r²SCAN single point with band energies, 2 runs (4 atoms, 196 k-points): 5 s (bands at 3 k-points) and 24 s (bands at 98 k-points) on 4 vCPUs.", "Our DFT code, r²SCAN DFPT Γ-point phonons, permittivity and Born charges with their ground state (4 atoms, 256 k-points, further k-points of its own for the field's response): 2.1 min on 4 vCPUs (Intel Xeon 6975P-C)."]}}